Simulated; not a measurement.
{"material": "amorphous Sb₅₅Te₃₅Se₁₀", "nominal_atomic_percent": {"Sb": 55.0, "Se": 10.0, "Te": 35.0}, "how_its_cells_were_made": "A learned potential (a NEP) cooled 6 melts of about 100 atoms (starting temperature 1200 K) at 0.7 to 6.3 K/ps, under 0.3 GPa, and another, PET-MAD, annealed them. VASP, in r²SCAN+rVV10 without spin, then relaxed each glass's atoms and volume at 0 K. The melts were cooled under a load, which was chosen to bring six trial glasses near their measured densities. So fast a quench leaves more disorder than a real glass has, and the composition may really crystallise or unmix.", "remarks": ["Some of these results are doubtful; see the notes after them."], "cell": "Number 4 of 5. One cell's values scatter about the glass's.", "atoms_in_the_cell": {"Sb": 54, "Se": 10, "Te": 34}, "structure": {"method": "A learned potential's quench, last relaxed in r²SCAN+rVV10 by our DFT code.", "cubic_cell_side_angstrom": 14.899, "positions_angstrom": {"Sb": [[12.43, 13.6, 4.92], [9.62, 11.74, 0.78], [1.81, 1.89, 10.57], [14.53, 12.33, 14.03], [6.69, 9.23, 10.94], [1.11, 7.05, 5.16], [11.92, 13.18, 8.52], [3.14, 5.54, 3.54], [2.71, 13.83, 5.54], [14.21, 13.89, 2.69], [10.51, 14.5, 0.32], [4.89, 13.22, 7.41], [12.94, 9.45, 11.71], [2.52, 1.5, 14.62], [3.46, 8.33, 0.29], [3.93, 12.32, 3.35], [7.56, 2.78, 6.08], [13.05, 14.34, 10.88], [10.94, 1.01, 7.96], [2.74, 9.26, 12.49], [6.64, 1.18, 9.6], [6.23, 6.31, 0.57], [11.75, 3.34, 11.25], [7.76, 11.49, 7.73], [1.74, 4.61, 8.18], [7.78, 13.52, 3.96], [5.0, 11.53, 11.75], [1.0, 11.78, 6.66], [1.28, 9.75, 1.54], [8.58, 8.81, 4.75], [9.76, 6.88, 12.75], [0.86, 5.44, 12.53], [10.14, 10.18, 6.74], [3.65, 11.14, 9.18], [8.03, 1.07, 0.08], [1.9, 5.78, 0.94], [13.09, 4.83, 3.08], [1.64, 8.5, 9.85], [8.54, 6.83, 10.11], [10.65, 8.49, 9.07], [12.09, 6.26, 7.91], [4.7, 2.71, 2.65], [6.28, 5.1, 4.99], [12.71, 7.73, 0.39], [11.17, 7.67, 4.17], [0.03, 3.46, 1.3], [7.77, 8.79, 0.98], [3.58, 0.25, 12.22], [2.58, 9.81, 4.09], [14.53, 10.56, 9.54], [8.17, 6.65, 6.59], [7.59, 5.05, 13.21], [0.9, 1.95, 5.76], [12.99, 1.09, 0.93]], "Se": [[14.45, 0.1, 13.92], [0.23, 2.93, 12.45], [4.26, 0.3, 9.11], [8.61, 9.11, 13.41], [14.25, 7.21, 2.46], [14.8, 9.25, 13.51], [13.03, 12.02, 1.27], [7.31, 12.78, 0.8], [10.48, 5.57, 5.7], [3.1, 2.89, 6.72]], "Te": [[4.71, 7.91, 3.44], [14.38, 11.07, 4.45], [9.29, 11.82, 10.2], [14.39, 6.61, 10.31], [8.63, 14.15, 6.61], [9.48, 1.01, 2.58], [4.7, 0.26, 1.12], [10.19, 11.81, 3.57], [10.38, 6.5, 1.69], [10.65, 0.78, 11.66], [4.9, 7.33, 11.94], [3.87, 4.05, 14.61], [11.9, 12.12, 12.46], [6.09, 11.3, 5.07], [7.41, 4.44, 2.43], [5.82, 1.96, 12.2], [5.5, 10.44, 0.45], [11.85, 1.55, 5.32], [3.3, 4.31, 10.54], [1.72, 1.78, 3.08], [14.37, 14.07, 7.28], [5.83, 9.04, 8.2], [7.3, 13.33, 11.44], [1.34, 12.53, 10.71], [2.15, 12.33, 0.76], [13.2, 5.24, 14.07], [9.59, 3.37, 14.28], [9.49, 4.1, 9.68], [6.1, 3.74, 8.27], [14.4, 4.62, 5.64], [13.29, 2.33, 9.06], [5.67, 1.04, 4.85], [13.52, 8.36, 6.73], [3.11, 6.84, 7.17]]}}, "density": {"method": "The volume that VASP's r²SCAN+rVV10 gave after the learned potential's quench.", "known_error": "It was about 4% under the measured density in 32 chalcogenide glasses and films.", "g_per_cm3": 5.88}, "thermal_conductivity": {"method": "Calculated by the harmonic theory of Allen and Feldman, in r²SCAN+rVV10 without spin, by our plane-wave PAW DFT code. That relaxed the cell's atoms again at its volume, to 0.003 eV/Å, and found its force constants by perturbation theory, at 300 eV and Γ. They were interpolated to 4×4×4 wavevectors. The long-ranged forces of the Born charges are left out in this cell, where the filled and empty levels at that k-point, which may be a defect's, lie within 0.5 eV, and the levels there are smeared by 0.05 eV. A mode's diffusivity sums its couplings to the others by the heat flux, and we gave that sum's delta function a Gaussian's standard deviation of 0.28 meV, which is four spacings of the lower half of the modes. The modes have Bose–Einstein statistics, and the structure is frozen at every temperature. Anharmonicity, the long free paths of sound waves, any electrons' heat and a film's interfaces are left out.", "known_error": "It usually reads low, and it failed its check on changes. For about 35 chalcogenide glasses and films at room temperature, it gave a median of about 0.75 of the measured value, and 0.6 to 1.15 for eight in ten. Most bulk selenides read about 0.7, as did Ge₂Sb₂Te₅, the best-measured film, while one laboratory's films and two Te-rich glasses mostly read high. It followed the changes among bulk Ge–Ga–Se glasses, but among like tellurides it did worse than assuming none. Other temperatures are unchecked, and many such glasses soften or crystallise below 600 K.", "cautions": ["Some of these results are doubtful; see the notes after them."], "at_300_k_w_per_m_k": 0.166, "along_x_y_and_z_at_300_k_w_per_m_k": [0.163, 0.163, 0.173], "by_temperature_w_per_m_k": {"100 K": 0.156, "150 K": 0.162, "200 K": 0.165, "250 K": 0.166, "300 K": 0.166, "400 K": 0.167, "500 K": 0.167, "600 K": 0.167}, "notes_on_the_results": {"cautions": ["In this cell, some interpolated modes away from Γ are imaginary, and are left out."]}}, "notes_on_the_results": {"remarks": ["4 of the 6 melts showed Bragg peaks at first, and ended amorphous only when cooled again, faster.", "1 of the 6 melts ended with crystallites or stacked layers, and is left out."]}, "run_times": ["r²SCAN+rVV10 relaxation, perturbation theory and Allen–Feldman sums in our DFT code (98 atoms): 2,577 s on 16 vCPUs (AMD EPYC)."]}